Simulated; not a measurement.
{"formula": "Y2Ni3AgSi4", "space_group": "P-4m2", "property": "electric field gradients and quadrupole couplings", "method": {"name": "r²SCAN", "program": "our DFT code", "known_error": "In our tests on 74 crystals, 83 quadrupole couplings of various elements lay typically 10% from the measured ones, and within 25% four times in five, though small ones can be far off."}, "notes": ["The gradients are for atoms at rest. Vzz is the tensor's principal value of largest size. A coupling is the size of eQVzz/h, for the isotope's tabulated quadrupole moment Q (Stone, IAEA, INDC(NDS)-0833, 2021). A site's number counts its element's sites in the structure's order."], "caution": "Some of these results are doubtful; see the notes after them.", "structure": {"cell": {"a": 3.999, "c": 9.692}, "sites": [["Y", "2g", 0, 0.5, 0.2602], ["Ni", "1a", 0, 0, 0], ["Ni", "2g", 0, 0.5, 0.6175], ["Ag", "1b", 0.5, 0.5, 0], ["Si", "1c", 0.5, 0.5, 0.5], ["Si", "1d", 0, 0, 0.5], ["Si", "2g", 0, 0.5, 0.8518]], "relaxed_in": "r²SCAN", "starting_structure": "a guess, made by putting other elements into a known structure and scaling its cell"}, "values": {"sites": {"Y": {"Vzz_1e21_V_per_m2": 3.05, "asymmetry": 0.26}, "Ni1": {"Vzz_1e21_V_per_m2": -0.83, "asymmetry": 0.0, "Vzz_axis": "along c", "isotope": "61Ni", "quadrupole_coupling_size_MHz": 3.24, "highest_NQR_line_MHz": 1.62}, "Ni2": {"Vzz_1e21_V_per_m2": -0.18, "asymmetry": 0.01, "Vzz_axis": "at right angles to c", "isotope": "61Ni", "quadrupole_coupling_size_MHz": 0.693, "highest_NQR_line_MHz": 0.347}, "Ag": {"Vzz_1e21_V_per_m2": -0.77, "asymmetry": 0.0}, "Si1": {"Vzz_1e21_V_per_m2": -2.87, "asymmetry": 0.0}, "Si2": {"Vzz_1e21_V_per_m2": -3.02, "asymmetry": 0.0}, "Si3": {"Vzz_1e21_V_per_m2": 0.49, "asymmetry": 0.29}}}, "ground_state": {"method": "r²SCAN", "program": "our DFT code", "energy_above_hull_meV_per_atom": 59, "magnetic_order": "none"}, "notes_on_the_results": {"notes": ["At Ni2, a coarser mesh of k-points changes the gradient by 23%.", "By Löwdin's projections, Ni1's d orbitals hold 8.90 electrons, and dxy + dx²−y² − (dxz + dyz)/2 − dz² is +0.05, with z along the axis of Vzz; Ni2's d orbitals hold 8.88 electrons, and dxy + dx²−y² − (dxz + dyz)/2 − dz² is 0.00, with z along the axis of Vzz. These counts move charge from anions to cations, so they compare only between sites with like neighbours, and to about 0.03 electron. A positive imbalance makes Vzz more positive, but uneven p orbitals, which aren't counted, often outweigh it.", "The gradient at Ni1 and Ni2 is less sure than the known error says. In our repeats of gradients over 0.3 × 10²¹ V/m² that passed our other checks, our DFT code's and VASP's sizes differed by over a quarter at 17 of 48 sites of Ni and 12 of 44 of Ir, against 4% of all others.", "At Y, Ag, Si1, Si2 and Si3, a coarser mesh of k-points may change the gradient by up to a quarter, or by 0.04 × 10²¹ V/m² where it is small."]}, "run_times": {"this_property": ["Our DFT code, r²SCAN single point with electric field gradients (10 atoms, 2,560 k-points): 26 s on 16 vCPUs (AMD EPYC).", "Our DFT code, r²SCAN single point with electric field gradients (10 atoms, 1,210 k-points): 53 s on 4 vCPUs (AMD EPYC).", "Our DFT code, r²SCAN single point (10 atoms, 588 k-points): 38 s on 4 vCPUs (AMD EPYC).", "Together these used 13 vCPU-minutes."]}}